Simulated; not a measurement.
{"material": "amorphous SiO₂/largely crystalline HfO₂ with an oxide layer of 75% B and 25% Ba", "family": "dipole layers between amorphous silica and largely crystalline hafnia", "design": {"dopant": "B", "codopant": "Ba", "share": 25}, "added_cations_1e14_per_cm2": {"B": 5.44, "Ba": 1.81}, "method": "Learned potentials made this structure. NEP89 quenched the two films, and PET-MAD relaxed them, and then, with every mass set to 25 u, melted the middle of the stack at 5000 K, held it at 3200 K for 4.5 ps, cooled it to 1400 K in 9 ps and then to 100 K, and relaxed it. r²SCAN at 500 eV (PAW, Γ point, dipole correction) then relaxed it for up to 12 steps, towards 0.12 eV/Å. Atoms tagged 0 stayed where the potentials put them, and those tagged 2 moved as one body. The undoped stacks' and crystalline oxides' values were calculated beforehand in the DFT code, with the same PAW files. A threshold shift is the vacuum step of a blank, which is the same stack with a layer of HfO₂, less this stack's.", "check_against_measurements": "This method missed its check: for six elements, differences between mean shifts were 0.32 V off, where 0.25 was allowed and predicting no change gives 0.44. That supports a large change's direction, and not its size. The other quantities are unchecked. No measured shift was compared for B. No measured shift was compared for Ba.", "limits": "There is no silicon channel, gate metal or fixed charge, and the layer was put at the interface by hand. The potentials have no explicit long-range electrostatics. PET-MAD's energies favour large dipoles more than r²SCAN's do, so it probably exaggerates differences between layers. The slab's free faces can set its gap. The melt's height is fixed by an assumed volume for each oxide, which the added thickness mostly repeats.", "note": "This is one small glass. Its step scatters from glass to glass by 0.6 to 1.2 V, depending on the layer, so only the mean of many is a prediction. A state's shares are as the DFT code divides it among the atoms, and another division would give other shares.", "zero_of_the_shifts": "The blank only adds HfO₂ to HfO₂, which should shift nothing, yet its vacuum step lies 0.26 ± 0.05 V from that of the stack with no layer, for an unknown cause. So the zero of these shifts is unsure by about that much, and those from the blank were mostly more negative than the measured ones.", "threshold_shift_of_all_cells_V": {"mean": -0.662, "standard_error": 0.083, "cells": 128, "mean_from_the_stack_with_no_layer": -0.397}, "r2SCAN": {"vacuum_step_hafnia_less_silica_eV": 0.092, "slab_gap_eV": 3.842, "highest_filled_state_shares": {"O": 0.95, "Si": 0.0, "Hf": 0.05, "B": 0.0, "Ba": 0.0}, "lowest_empty_state_shares": {"O": 0.67, "Si": 0.29, "Hf": 0.0, "B": 0.02, "Ba": 0.02}, "threshold_shift_V": -1.663, "largest_force_left_eV_per_angstrom": 0.115, "dopants": {"B": {"effective_coordination_number": 2.77, "oxygen_bond_angstrom": 1.353, "share_of_its_oxygens_on_Si": 0.33, "share_of_its_oxygens_on_Hf": 0.47}, "Ba": {"effective_coordination_number": 4.09, "oxygen_bond_angstrom": 2.7, "share_of_its_oxygens_on_Si": 0.11, "share_of_its_oxygens_on_Hf": 0.67}}, "Si_O_Si_bridges": 45, "oxygens_on_one_Si": 6, "O_O_bonds": 0}, "structure_from_the_learned_potentials": {"cell_angstrom": [10.5, 10.5, 29.0], "elements": "O Si Si O O Si Si O O Si O O O O O O Si Si O O O O O Si O O O O O Si O O Si Si Si O O O O O Si O Si O O Si O Si O O O O O O Si Si Si O Si O Si O O O O O Si Si Si O O O O O O O Hf O O Hf Hf O Hf O Hf O O Hf O O O Hf O O Hf O Hf O O Hf O O O O Hf O O O Hf Hf O O O Hf O Hf O Hf O O O Hf O Hf O Hf O O O Hf O O Hf O O Hf O Hf O O O Hf O O O B B B B Ba O O B O B O O O O Ba O O O", "tags": "0111011010010010000011001111000001011000110100110100011000110100110110001221211212112121121222211112112222122112222121112112211212111221221121221111111111111111111", "positions_angstrom": [[3.617, 1.126, 7.403], [0.948, 0.394, 11.191], [7.257, 2.522, 11.171], [8.299, 1.523, 10.346], [2.63, 7.328, 5.576], [6.752, 5.416, 11.802], [3.104, 1.974, 11.576], [6.095, 4.151, 5.813], [7.744, 6.395, 12.624], [1.507, 3.139, 6.199], [9.418, 0.23, 6.03], [1.377, 7.791, 9.791], [2.141, 4.634, 5.96], [0.182, 6.115, 6.022], [5.974, 2.726, 10.16], [10.441, 2.784, 5.867], [6.279, 2.517, 6.004], [1.749, 6.162, 6.352], [7.219, 9.412, 6.882], [8.988, 1.961, 7.953], [4.092, 0.719, 12.074], [7.666, 4.164, 11.305], [2.459, 2.173, 5.302], [8.832, 9.543, 6.983], [5.534, 4.894, 12.734], [4.567, 8.708, 10.872], [9.574, 7.772, 10.822], [2.223, 9.922, 10.845], [9.32, 8.074, 6.586], [2.61, 7.685, 8.672], [4.846, 8.746, 6.343], [6.202, 2.205, 7.602], [6.778, 5.261, 6.804], [10.13, 8.432, 12.195], [9.443, 6.507, 6.958], [0.263, 0.983, 9.866], [6.966, 1.891, 12.582], [1.699, 2.822, 7.794], [9.465, 6.393, 8.59], [7.808, 2.2, 5.552], [2.513, 7.414, 13.066], [6.017, 6.37, 10.68], [3.26, 8.761, 6.12], [3.218, 6.181, 12.219], [5.09, 1.649, 5.287], [9.194, 1.832, 6.328], [2.98, 1.822, 9.97], [3.587, 9.701, 11.684], [9.324, 9.931, 8.481], [0.307, 5.466, 10.637], [3.969, 6.852, 8.985], [2.619, 8.9, 7.597], [6.53, 4.688, 8.303], [10.389, 10.018, 12.049], [3.933, 4.817, 12.845], [3.077, 2.262, 8.43], [6.088, 8.315, 7.249], [6.265, 6.781, 6.759], [10.48, 6.891, 9.801], [1.595, 1.595, 12.091], [3.602, 1.123, 5.772], [3.478, 3.443, 12.101], [8.343, 5.433, 6.459], [1.749, 6.509, 7.96], [9.016, 8.246, 13.347], [0.977, 7.634, 12.616], [5.746, 3.326, 8.68], [9.289, 0.957, 9.186], [5.154, 7.502, 9.944], [5.972, 8.356, 8.882], [3.092, 10.142, 5.269], [4.138, 3.494, 8.53], [4.116, 2.565, 19.984], [0.239, 7.852, 21.707], [0.288, 9.603, 23.662], [9.068, 7.88, 18.143], [1.653, 9.601, 22.187], [1.83, 10.024, 16.435], [2.373, 5.55, 16.352], [6.902, 2.594, 22.206], [10.46, 7.849, 19.588], [5.491, 0.849, 21.717], [7.761, 2.716, 18.259], [3.709, 0.884, 18.077], [9.494, 4.345, 23.298], [4.114, 9.566, 19.77], [8.346, 9.599, 23.727], [10.408, 4.367, 19.585], [1.269, 4.261, 18.158], [8.014, 4.344, 21.919], [6.623, 6.049, 20.053], [6.902, 6.095, 22.205], [3.089, 9.599, 23.722], [8.348, 6.098, 23.727], [1.653, 2.6, 22.184], [6.618, 9.629, 20.052], [7.809, 9.515, 18.347], [6.963, 7.872, 14.368], [9.307, 2.564, 19.614], [6.905, 9.596, 22.201], [1.389, 9.697, 19.886], [3.822, 4.246, 18.13], [5.532, 2.594, 23.678], [5.487, 4.344, 21.719], [1.652, 6.101, 22.187], [2.768, 7.851, 21.903], [9.323, 6.092, 19.819], [8.017, 7.846, 21.914], [9.492, 7.847, 23.297], [5.245, 4.343, 19.615], [4.084, 6.072, 19.84], [5.488, 7.84, 21.719], [8.347, 2.594, 23.731], [9.494, 0.848, 23.296], [5.533, 6.093, 23.678], [2.692, 2.629, 18.558], [0.237, 4.35, 21.706], [5.169, 7.812, 19.621], [9.326, 9.679, 19.829], [9.065, 4.459, 17.898], [0.289, 2.6, 23.663], [5.214, 0.821, 19.572], [6.54, 7.833, 18.209], [4.235, 4.348, 23.3], [5.532, 9.597, 23.668], [2.617, 6.03, 18.363], [1.357, 6.056, 20.051], [2.771, 0.849, 21.901], [1.146, 1.24, 17.889], [4.236, 7.847, 23.3], [6.635, 2.625, 20.022], [6.575, 4.356, 18.051], [10.456, 0.844, 19.594], [2.766, 4.353, 21.903], [0.288, 6.098, 23.664], [2.672, 9.422, 18.244], [0.242, 0.854, 21.705], [4.237, 0.847, 23.298], [9.182, 0.646, 17.798], [1.356, 2.526, 20.096], [8.019, 0.847, 21.911], [7.845, 6.172, 18.327], [3.09, 2.6, 23.714], [3.09, 6.102, 23.719], [3.806, 7.775, 17.979], [9.342, 1.278, 16.556], [7.517, 7.908, 15.705], [1.024, 0.546, 16.652], [2.865, 5.765, 15.153], [6.694, 0.636, 14.602], [7.935, 6.693, 16.19], [7.588, 9.164, 16.236], [7.863, 7.482, 13.429], [0.172, 4.778, 13.067], [0.219, 5.125, 11.883], [3.503, 4.782, 14.405], [1.318, 7.737, 18.121], [6.611, 0.894, 18.065], [8.371, 2.156, 16.204], [10.254, 5.272, 15.744], [2.527, 6.982, 14.6], [10.484, 1.008, 15.842], [3.278, 8.842, 13.018]]}, "structure_after_r2SCAN": {"cell_angstrom": [10.5, 10.5, 29.0], "elements": "O Si Si O O Si Si O O Si O O O O O O Si Si O O O O O Si O O O O O Si O O Si Si Si O O O O O Si O Si O O Si O Si O O O O O O Si Si Si O Si O Si O O O O O Si Si Si O O O O O O O Hf O O Hf Hf O Hf O Hf O O Hf O O O Hf O O Hf O Hf O O Hf O O O O Hf O O O Hf Hf O O O Hf O Hf O Hf O O O Hf O Hf O Hf O O O Hf O O Hf O O Hf O Hf O O O Hf O O O B B B B Ba O O B O B O O O O Ba O O O", "tags": "0111011010010010000011001111000001011000110100110100011000110100110110001221211212112121121222211112112222122112222121112112211212111221221121221111111111111111111", "positions_angstrom": [[3.617, 1.126, 7.403], [0.912, 0.361, 11.222], [7.18, 2.421, 11.18], [8.243, 1.469, 10.326], [2.63, 7.328, 5.576], [6.696, 5.345, 11.807], [3.099, 1.922, 11.573], [6.095, 4.151, 5.813], [7.81, 6.274, 12.53], [1.507, 3.139, 6.199], [9.418, 0.23, 6.03], [1.383, 7.766, 9.797], [2.141, 4.634, 5.96], [0.182, 6.115, 6.022], [5.93, 2.67, 10.135], [10.441, 2.784, 5.867], [6.279, 2.517, 6.004], [1.749, 6.162, 6.352], [7.219, 9.412, 6.882], [8.988, 1.961, 7.953], [4.048, 0.638, 12.072], [7.568, 4.056, 11.34], [2.459, 2.173, 5.302], [8.832, 9.543, 6.983], [5.453, 4.93, 12.76], [4.538, 8.657, 10.9], [9.582, 7.766, 10.834], [2.17, 9.875, 10.86], [9.32, 8.074, 6.586], [2.61, 7.685, 8.672], [4.846, 8.746, 6.343], [6.202, 2.205, 7.602], [6.778, 5.261, 6.804], [10.067, 8.409, 12.249], [9.443, 6.507, 6.958], [0.229, 0.973, 9.901], [6.881, 1.729, 12.553], [1.699, 2.822, 7.794], [9.465, 6.393, 8.59], [7.808, 2.2, 5.552], [2.42, 7.339, 13.187], [6.0, 6.331, 10.672], [3.26, 8.761, 6.12], [3.087, 6.118, 12.281], [5.09, 1.649, 5.287], [9.194, 1.832, 6.328], [2.976, 1.788, 9.959], [3.521, 9.622, 11.712], [9.324, 9.931, 8.481], [0.296, 5.442, 10.621], [3.969, 6.852, 8.985], [2.619, 8.9, 7.597], [6.53, 4.688, 8.303], [10.358, 9.992, 12.09], [3.849, 4.77, 12.885], [3.077, 2.262, 8.43], [6.088, 8.315, 7.249], [6.265, 6.781, 6.759], [10.477, 6.879, 9.82], [1.584, 1.563, 12.094], [3.602, 1.123, 5.772], [3.488, 3.388, 12.091], [8.343, 5.433, 6.459], [1.749, 6.509, 7.96], [8.825, 8.277, 13.288], [0.872, 7.584, 12.748], [5.746, 3.326, 8.68], [9.268, 0.946, 9.194], [5.155, 7.486, 9.95], [5.972, 8.356, 8.882], [3.092, 10.142, 5.269], [4.138, 3.494, 8.53], [3.615, 2.086, 19.964], [-0.279, 7.349, 21.694], [-0.23, 9.1, 23.648], [8.572, 7.389, 18.16], [1.136, 9.099, 22.174], [1.391, 9.541, 16.4], [1.871, 5.212, 16.215], [6.384, 2.092, 22.192], [9.961, 7.353, 19.586], [4.973, 0.347, 21.704], [7.261, 2.214, 18.282], [3.22, 0.392, 18.086], [8.976, 3.843, 23.284], [3.606, 9.061, 19.756], [7.828, 9.096, 23.714], [9.924, 3.869, 19.562], [0.753, 3.762, 18.056], [7.496, 3.842, 21.905], [6.112, 5.559, 20.02], [6.384, 5.593, 22.192], [2.571, 9.097, 23.708], [7.83, 5.596, 23.714], [1.135, 2.098, 22.171], [6.1, 9.123, 20.037], [7.32, 9.022, 18.351], [6.821, 7.554, 14.271], [8.808, 2.058, 19.613], [6.388, 9.094, 22.187], [0.887, 9.207, 19.882], [3.307, 3.761, 18.083], [5.014, 2.092, 23.664], [4.969, 3.842, 21.706], [1.134, 5.599, 22.173], [2.25, 7.349, 21.89], [8.821, 5.583, 19.799], [7.499, 7.344, 21.9], [8.974, 7.345, 23.284], [4.736, 3.861, 19.59], [3.565, 5.577, 19.8], [4.97, 7.338, 21.705], [7.829, 2.092, 23.717], [8.976, 0.346, 23.282], [5.015, 5.591, 23.664], [2.208, 2.132, 18.546], [-0.281, 3.848, 21.692], [4.679, 7.31, 19.596], [8.82, 9.197, 19.83], [8.567, 3.945, 17.898], [-0.228, 2.098, 23.649], [4.717, 0.322, 19.564], [6.051, 7.344, 18.173], [3.718, 3.846, 23.286], [5.014, 9.095, 23.655], [2.117, 5.547, 18.311], [0.855, 5.525, 20.007], [2.253, 0.346, 21.888], [0.668, 0.732, 17.879], [3.718, 7.345, 23.286], [6.127, 2.127, 20.01], [6.074, 3.846, 18.035], [9.965, 0.342, 19.596], [2.249, 3.851, 21.89], [-0.23, 5.596, 23.65], [2.183, 8.917, 18.245], [-0.276, 0.352, 21.692], [3.719, 0.345, 23.284], [8.714, 0.154, 17.776], [0.854, 2.057, 20.066], [7.501, 0.345, 21.897], [7.363, 5.682, 18.299], [2.572, 2.098, 23.7], [2.572, 5.599, 23.705], [3.32, 7.278, 17.947], [8.904, 0.807, 16.568], [7.196, 7.458, 15.685], [0.574, 0.045, 16.644], [2.592, 5.564, 15.159], [6.6, 0.147, 14.445], [7.504, 6.22, 16.149], [7.205, 8.7, 16.251], [7.799, 7.346, 13.365], [0.125, 4.607, 13.0], [0.185, 5.025, 11.844], [3.348, 4.647, 14.418], [0.832, 7.266, 18.132], [6.136, 0.398, 18.065], [7.97, 1.714, 16.189], [9.847, 4.323, 15.736], [2.524, 6.877, 14.707], [10.037, 0.533, 15.829], [3.202, 8.762, 13.045]]}, "run_times": ["melt and quench of 2 cells with the learned potential PET-MAD, 64 runs (163 atoms): 2,264 to 5,945 s each on 4 vCPUs (AMD EPYC, Intel Xeon).", "r²SCAN relaxation, 128 runs (163 atoms): 100 to 1,123 s each on 16 vCPUs (AMD EPYC, Intel Xeon).", "HSE06 single point, 4 runs (163 atoms): 363 to 443 s each on 16 vCPUs (AMD EPYC)."]}